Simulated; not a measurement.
{"formula": "CrGeTe4", "space_group": "Imma", "property": "a calculation that gave no result", "of": {"calculation": "magnetocrystalline anisotropy", "settings": {"functional": "r2SCAN", "self-consistent": false}}, "method": {"name": "magnetocrystalline anisotropy, for the crystal as relaxed in r²SCAN+rVV10", "program": "dft"}, "notes": ["The remaining notes are on the crystal's structure and ground state.", "r²SCAN+rVV10 can give a metal moments that are too large, or that the real one lacks, and can choose the wrong order."], "caution": "The crystal's structure or ground state is in some doubt; see the notes after the results.", "structure": {"cell": {"a": 7.597, "b": 7.798, "c": 11.232}, "sites": [["Cr", "4c", 0.25, 0.25, 0.25], ["Ge", "4a", 0, 0, 0], ["Te", "8h", 0, 0.0049, 0.2481], ["Te", "8i", 0.2318, 0.25, 0.4888]], "relaxed_in": "r²SCAN+rVV10", "starting_structure": "a calculated one from the Alexandria database"}, "ground_state": {"method": "r²SCAN+rVV10", "program": "dft", "energy_above_hull_meV_per_atom": 106, "magnetic_order": "ferromagnetic", "kind_of_order_is_decided_in_this_method": false}, "notes_on_the_results": {"notes": ["The anisotropy is not settled, since the finest k-mesh gives K = 1.06 MJ/m³, but only to within about 0.64. Spin–orbit coupling is added to the collinear state by second variation. In r²SCAN the spin moments within atomic spheres are Cr 2.88, Ge 0.03, Te1 −0.17, Te2 −0.11 μB. The net spin moment gives μ₀M = 0.15 T. The finest k-mesh has 3,375 points, with 182 empty bands and a smearing of 0.1 eV.", "The remaining notes are on the crystal's structure and ground state.", "The magnetic order is undecided, since the lowest states are too close to rank with confidence."]}, "run_times": {"this_calculation": ["r²SCAN single point with force-theorem magnetic anisotropy, 3 runs (12 atoms, 5×5×5 k-mesh, spin-polarised): from 68 s to 11 min (15×15×15 k-mesh for the non-self-consistent bands) on 16 vCPUs (Intel Xeon), summing to 19 min.", "pymatgen, Ewald sums of magnetic dipoles: 1 s on 4 vCPUs (AMD EPYC).", "Together these used 5.0 vCPU-hours."]}}